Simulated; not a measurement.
{"formula": "LiTbSe2", "space_group": "R-3m", "property": "point defect", "of": {"defect": "Mn on Li's site"}, "method": {"name": "HSE06 supercell at one k-point, with the atoms held where r²SCAN left them after a search in PBEsol, and corrected for its size", "program": "VASP 6.6.1, with our DFT code for the band gap and the permittivities, and pydefect 0.10.1 for the correction", "known_error": "Twelve levels of V to Ni in five semiconductors, none an oxide or halide, lay 0.2 eV too near the valence band on average and up to 0.75."}, "notes": ["Charges from +4 to −2 were calculated, in a supercell of 48 atoms whose images lie 10.7 Å apart. There, at one mean-value k-point, away from Γ, VASP relaxed 45 defect structures with PBEsol, and then, with r²SCAN, the best at each charge that the defect held. A relaxation stops, often at its first step in the second functional, once it is predicted to gain under 4 meV more in the first or 8 meV in the second, and that gain is counted. One that runs out of steps may have up to 50 meV left. The size correction (after Kumagai and Oba) uses a static permittivity of 17 to 21 by axis.", "Where Mn has a partly filled d or f shell, its levels are less sure, since its structures and spins come from semilocal functionals, and a hybrid too can misplace such a shell.", "Only the nearest neighbours are listed, so longer bonds may be left out.", "The remaining notes are on the crystal's structure and ground state.", "Tb is calculated as trivalent, with its 4f electrons held in the core, so their moment and levels are left out. Its PAW file is pslibrary's, regenerated with an added f projector that was set by agreement with VASP.", "The gap in r²SCAN is typically 20 to 30% too narrow, by our tests."], "caution": "Some of these results are doubtful; see the notes after them.", "structure": {"cell": {"a": 4.074, "c": 19.484}, "sites": [["Li", "3a", 0, 0, 0], ["Tb", "3b", 0, 0, 0.5], ["Se", "6c", 0, 0, 0.2507]], "relaxed_in": "r²SCAN", "starting_structure": "a calculated one from the Materials Project"}, "values": {"host_band_gap_eV": 2.31, "stable_charges": [1, 0], "further_charges_may_be_stable": true, "transition_levels": [{"charges": "+1/0", "above_valence_band_eV": null, "below_conduction_band_eV": null}]}, "ground_state": {"method": "r²SCAN", "program": "our DFT code", "energy_above_hull_meV_per_atom": 0, "magnetic_order_without_4f_moments": "none"}, "notes_on_the_results": {"notes": ["VASP then ran HSE06 on three of the defect's structures and on the perfect cell, with the atoms held. Those are the states that were stable in r²SCAN or might become so, with any other spin that lay lowest in PBEsol but that neither of the two could hold, and the hybrid hasn't tested any other charge. The valence-band top is the perfect cell's highest level, moved by r²SCAN's step from its k-point to the true top, and the gap of 2.3 eV is HSE06's by our DFT code. The 4f electrons of Tb are held in the core, so any band edge, level or trapping that they would bring is left out.", "As the Fermi level rises through the gap, the defect's charge goes from +1 to 0. (+1/0) isn't settled: at a charge of 0, a further electron may well be held like the one before it, but this method can't show by how much. It isn't known whether the defect can turn negative.", "Counting from the valence-band top, the study from r²SCAN's energies, in the same gap, has (+1/0) not settled.", "At a charge of +1, with five unpaired electrons and 97% of the atoms' spin on one Mn, it has 6 Se at 2.80 Å, where Li had 6 Se at 2.85 Å.", "In HSE06 some of the charge is in a band at a charge of +2 and 0, so those are left out.", "These further numbers aren't settled. A state at a charge of 0 isn't counted, since some of the charge is in a band. If it is counted, then by HSE06's own states, at +2, +1 and 0, (+1/0) lies 0.10 eV inside the conduction band. The energy of so spread an electron depends on the cell. At its one k-point, the perfect crystal's lowest empty level lies 0.38 eV above the conduction-band bottom, and the electron gains up to 0.12 eV by exchange with itself.", "The remaining notes are on the crystal's structure and ground state.", "Learned potentials relaxed some other structures of this formula and put them higher, and DFT didn't calculate them, so one may still be lower."]}, "run_times": {"this_property": ["Our DFT code, r²SCAN single point (4 atoms, 108 k-points): 7 s on 4 vCPUs (AMD EPYC).", "Our DFT code, HSE06 single point with band energies (4 atoms, 108 k-points, bands at 1 k-point): 25 s on 16 vCPUs (AMD EPYC).", "Our DFT code, r²SCAN single point with band energies (4 atoms, 196 k-points, bands at 4 k-points): 8 s on 4 vCPUs (AMD EPYC).", "Our DFT code, r²SCAN DFPT Γ-point phonons, permittivity and Born charges with their ground state (4 atoms, 108 k-points, 864-point k-mesh for the field's response in a reduced basis, 1,176-point k-mesh for the sum of the electric susceptibility): 3.1 min on 4 vCPUs (Intel Xeon 6975P-C).", "Our DFT code, r²SCAN DFPT Γ-point phonons with their ground state (4 atoms, 392 k-points): 1.7 min on 4 vCPUs (Intel Xeon 6975P-C).", "pydefect, finite-size charge corrections, 46 runs: 1 to 4 s each on 4 vCPUs, summing to 95 s.", "Its runs, timed or not, include those on the perfect crystal, and the semilocal search for the defect's structures."]}}